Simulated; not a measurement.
{"formula": "Li2AgScF6", "space_group": "R3", "property": "spin–orbit splittings at the band edges", "method": {"name": "r²SCAN with spin–orbit coupling", "program": "dft", "known_error": "In our tests on 11 semiconductors with no atom heavier than tellurium, r²SCAN's split-off energies were typically 5% under the measured ones (in Carrier and Wei, arXiv:cond-mat/0403409), while its gaps are usually too narrow, and its spin splittings have had only one test against measurement (Sakano et al., arXiv:1205.3005)."}, "notes": ["The bands, and so the gap, were made self-consistent with spin–orbit coupling, with no atom moved.", "Coordinates of k are in the reciprocal axes of the conventional cell.", "The remaining notes are on the crystal's structure and ground state.", "r²SCAN puts Cu's and Ag's filled d levels too high, so such a compound's gap is typically 1 to 2 eV too narrow, and can close."], "structure": {"cell": {"a": 5.338, "c": 14.333}, "sites": [["Li", "3a", 0, 0, 0], ["Li", "3a", 0, 0, 0.493], ["Ag", "3a", 0, 0, 0.2241], ["Sc", "3a", 0, 0, 0.7011], ["F", "9b", 0.0093, 0.3407, 0.0954], ["F", "9b", 0.0193, 0.5906, 0.2723]], "relaxed_in": "r²SCAN", "starting_structure": "a calculated one from the Alexandria database"}, "values": {"r²SCAN_gap_without_the_coupling_eV": 3.85, "r²SCAN_gap_with_the_coupling_eV": 3.75, "valence_top_at": "near k = (0.56, −0.44, 0.08)", "conduction_bottom_at": "Γ", "valence_spin_splitting_meV": 40, "conduction_spin_splitting_meV": 0, "conduction_spin_splitting_coefficient_α_eV_Å": "under 0.05"}, "ground_state": {"method": "r²SCAN", "program": "dft", "energy_above_hull_meV_per_atom": 38, "magnetic_order": "none"}, "notes_on_the_results": {"notes": ["Without the coupling, neither edge is a threefold level that lies clear of the other bands, so no split-off energy is given.", "Spins at the valence edge: the band's two branches lie 40 meV apart. The edge is a valley away from the k-points at which time reversal makes them meet, so it has no linear coefficient. Of such points the band comes nearest to the edge at the zone-boundary point k = (0.5, 0, 0.5), 12 meV lower, near which its branches part by 2αk, with α of 0.10 eV Å roughly along [3 2 −2], 0.06 roughly along [3 3 1], and next to nothing at right angles to both.", "Spins at the conduction edge: the band's two branches lie within 1 meV of each other. Near Γ they have no splitting that is linear in k, or one with a coefficient under 0.05 eV Å. The fit gives about 0.006, which is too small to be resolved here."]}, "run_times": {"this_property": ["r²SCAN+SOC single point with band energies (10 atoms, 98 k-points, with a search for the band edges over many further k-points): 14 s on 16 vCPUs (Intel Xeon)."]}}